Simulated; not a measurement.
{"formula": "Ba6IrAu", "space_group": "C2/m", "property": "Bader charges", "method": {"name": "r²SCAN+rVV10, with Bader's analysis of the density", "program": "our DFT code", "known_error": "In our tests on over 100 crystals, our DFT code's and VASP's mean charges of an element differed by 0.01 e in the median, and by about 0.3 e at most, in perchlorates, where our DFT code's match a calculation with all the electrons."}, "notes": ["Sites are numbered by element in the order of the structure's list, and are given only where an element's atoms differ by 0.05 e or more.", "A Bader charge is not an oxidation state: in a salt it's usually smaller, and in an alloy it also counts how the atoms share the space.", "Our own script averages the atoms' charges, and gives any maximum of the density on a bond between two like atoms of a non-metal or metalloid to those atoms.", "Electrons between the atoms, as in an electride, count as an atom's unless the density has a maximum there.", "The values leave out spin–orbit coupling."], "values": {"mean_charges_e": {"Ba": 0.63, "Ir": -2.16, "Au": -1.62}, "charges_of_unlike_sites_e": {"Ba1": 0.45, "Ba2": 0.72}, "mean_basin_volumes_Å3": {"Ba": 50.7, "Ir": 45.5, "Au": 49.2}}, "structure": {"cell": {"a": 7.841, "b": 13.635, "c": 7.816, "beta": 107.4}, "sites": [["Ba", "4i", 0.2476, 0, 0.7671], ["Ba", "8j", 0.2288, 0.1553, 0.2414], ["Ir", "2a", 0, 0, 0], ["Au", "2d", 0, 0.5, 0.5]], "relaxed_in": "r²SCAN+rVV10", "starting_structure": "a calculated one from the Alexandria database"}, "ground_state": {"method": "r²SCAN+rVV10", "program": "our DFT code", "energy_above_hull_meV_per_atom": 8, "magnetic_order": "none"}, "run_times": {"this_property": ["Our DFT code, r²SCAN+rVV10 single point with Bader charges (8 atoms, 240 k-points): 19 s on 16 vCPUs (AMD EPYC)."]}}